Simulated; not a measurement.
{"formula": "BaCaPt2Zn2", "space_group": "P-3m1", "property": "electric field gradients and quadrupole couplings", "method": {"name": "r²SCAN", "program": "dft", "known_error": "These runs use's own PAW data, which differ from the ground state's."}, "notes": ["The gradients are for atoms at rest. Vzz is the tensor's principal value of largest size. A coupling is the size of eQVzz/h, for the isotope's tabulated quadrupole moment Q (Stone, IAEA, INDC(NDS)-0833, 2021).", "Spin–orbit coupling is left out, which can move the gradients at and beside Pt. In our tests it moved some heavy elements' by next to nothing, and Bi's in Bi₂Se₃ by over half.", "We haven't compared a gradient at Pt with measurement, so the known error doesn't cover it."], "caution": "Some of these results are doubtful; see the notes after them.", "values": {"sites": {"Ba": {"Vzz_1e21_V_per_m2": -11.6, "asymmetry": 0.0, "isotope": "137Ba", "quadrupole_coupling_size_MHz": 66.4, "highest_NQR_line_MHz": 33.2}, "Ca": {"Vzz_1e21_V_per_m2": -0.46, "asymmetry": 0.0, "isotope": "43Ca", "quadrupole_coupling_size_MHz": 0.456, "highest_NQR_line_MHz": 0.098}, "Pt": {"Vzz_1e21_V_per_m2": 15.9, "asymmetry": 0.0, "Vzz_axis": "along c"}, "Zn": {"Vzz_1e21_V_per_m2": 8.63, "asymmetry": 0.0, "isotope": "67Zn", "quadrupole_coupling_size_MHz": 25.5, "highest_NQR_line_MHz": 7.64}}}, "structure": {"cell": {"a": 4.409, "c": 8.237}, "sites": [["Ba", "1a", 0, 0, 0], ["Ca", "1b", 0, 0, 0.5], ["Pt", "2d", "1/3", "2/3", 0.2837], ["Zn", "2d", "1/3", "2/3", 0.7074]], "relaxed_in": "r²SCAN", "starting_structure": "a calculated one from the Alexandria database"}, "ground_state": {"method": "r²SCAN", "program": "dft", "energy_above_hull_meV_per_atom": 22, "magnetic_order": "none"}, "notes_on_the_results": {"notes": ["By Löwdin's projections in the DFT code, Pt's d orbitals hold 9.32 electrons, and dxy + dx²−y² − (dxz + dyz)/2 − dz² is −0.03, with z along the axis of Vzz. These counts move charge from anions to cations, so they compare only between sites with like neighbours, and to about 0.03 electron. A positive imbalance makes Vzz more positive, but uneven p orbitals, which aren't counted, often outweigh it.", "The gradient at Pt is what is left of large parts that cancel.", "At Ba, Ca and Zn, a coarser mesh of k-points may change the gradient by up to a quarter, or by 0.04 × 10²¹ V/m² where it is small."]}, "run_times": {"this_property": ["r²SCAN single point with electric field gradients (6 atoms, 3,630 k-points): 3.0 min on 4 vCPUs (Intel Xeon).", "r²SCAN single point with electric field gradients on a coarser k-mesh as a check (6 atoms, 1,800 k-points): 37 s on 4 vCPUs (Intel Xeon).", "r²SCAN single point (6 atoms, 726 k-points): 19 s on 4 vCPUs (AMD EPYC).", "Together these used 16 vCPU-minutes."]}}